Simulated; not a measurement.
{"formula": "AgZrGe2O7", "space_group": "C2", "property": "piezoelectric response", "method": {"name": "r²SCAN, from the Berry phases and stresses of strained cells, the Born charges and the vibrations at Γ, at 0 K", "program": "dft", "known_error": "In our tests of r²SCAN on three crystals like wurtzite, d₃₃ was 2 to 20% from the measured one, and a soft crystal's coefficients, or those whose electrons' and atoms' parts largely cancel, can be much further off; none of those tests was on a magnet."}, "notes": ["The remaining notes are on the crystal's structure and ground state.", "r²SCAN can choose the wrong magnetic order, or give one to a crystal that really has none."], "caution": "The crystal's structure or ground state is in some doubt; see the notes after the results.", "structure": {"cell": {"a": 6.955, "b": 8.741, "c": 4.973, "beta": 103.91}, "sites": [["Ag", "2a", 0, 0, 0], ["Zr", "2a", 0, 0.6172, 0], ["Ge", "4c", 0.2095, 0.2888, 0.4143], ["O", "2b", 0, 0.2112, 0.5], ["O", "4c", 0.1069, 0.8035, 0.2759], ["O", "4c", 0.1654, 0.465, 0.254], ["O", "4c", 0.2466, 0.6482, 0.8181]], "relaxed_in": "r²SCAN", "starting_structure": "a calculated one from the Open Quantum Materials Database"}, "values": {"largest_longitudinal_e_C_per_m2": null, "largest_longitudinal_d_pC_per_N": null, "largest_shear_d_pC_per_N": null, "size_of_hydrostatic_d_pC_per_N": null, "largest_longitudinal_g_mV_m_per_N": null, "largest_thickness_coupling_k2_percent": null, "largest_shear_thickness_coupling_k2_percent": null, "largest_clamped_film_e31f_C_per_m2": null, "largest_harvesting_figure_GPa": null, "e_C_per_m2": null, "d_pC_per_N": null}, "ground_state": {"method": "r²SCAN", "program": "dft", "energy_above_hull_meV_per_atom": 73, "magnetic_order": "antiferromagnetic"}, "notes_on_the_results": {"notes": ["No reliable coefficients were found. A vibration at Γ is imaginary, at 27i cm⁻¹, so in r²SCAN the crystal would distort, unless zero-point motion or heat holds it. The response to a strain is given only at a minimum. That vibration's kinetic energy is 72% Ag, 13% Ge and 13% O. Moving the atoms along the vibration at 27i cm⁻¹ would lower the space group to P1.", "The remaining notes are on the crystal's structure and ground state.", "Without a U, the gap in r²SCAN of a compound with moments on an open d shell can be several times too narrow."]}, "run_times": {"this_property": ["r²SCAN finite-difference Γ-point phonons with their ground state, 2 runs (22 atoms, spin-polarised): 16 min (84 k-points) and 50 min (320 k-points) on 16 vCPUs (Intel Xeon).", "r²SCAN single point with Berry-phase polarisation, 34 runs (22 atoms, 240 k-points, spin-polarised): 39 s to 3.0 min each on 16 vCPUs, summing to 56 min.", "HSE06 single point (22 atoms, 36 k-points, spin-polarised): 2.0 min on 16 vCPUs (Intel Xeon).", "HSE06 DFPT permittivity and Born charges with their ground state (22 atoms, 36 k-points, further k-points of its own for the field's response, spin-polarised): 13 min on 32 vCPUs (Intel Xeon).", "Together these used 40 vCPU-hours."]}}